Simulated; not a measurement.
{"film": "densified amorphous SiO₂", "guest": "Ta", "charge": "0", "method": "Plane-wave PAW DFT in our DFT code, at Γ, in fixed periodic cells with one added atom of the guest. Many starts were proposed by a learned potential, and r²SCAN found every structure here, with a cutoff of 330 eV, coarse grids and a held total spin. Energies are single points at those structures, with a free spin and the program's search for lower electronic states, in r²SCAN, r²SCAN+rVV10 and PBEsol at 570 eV, and in HSE06 and DD-PBE0 at 510 eV. (The cutoffs are smooth, and the program's warnings quote their upper ends, 10% higher.) Another method may prefer another site, spin or path than r²SCAN's. DD-PBE0 is PBE0 with 1/ε∞ of exact exchange, here 0.43. A full shell with a wide gap was tested for a magnetic state only in r²SCAN. There is no spin–orbit coupling, and no thermal or zero-point term. A cell's highest filled and lowest empty Kohn–Sham levels are given where they lie at the guest, shifted for its images, which can put them outside the gap.", "cells": "The film is modelled by 5 periodic cells, with no surface, which were chosen from 12 for a low energy and a wide gap. Each was built from chosen groups, with no dangling bond, by Wooten, Winer and Weaire's bond switching on our own rough springs, at a chosen 2.7 g/cm³, so its chemistry is assumed, and a deposited film has more defects. The learned potential PET-MAD-S 1.6 then relaxed each, with or without a brief anneal, and kept whichever of 40 or more local disturbances lowered it, and r²SCAN+rVV10 relaxed it to zero stress. This record uses 2 of them.", "check_against_measurements": "This film and charge haven't been checked. In the method's main check, which it missed, singly charged ions' barriers in SiO₂ and As₂Se₃ were about a quarter too low. Six looser comparisons were from 56% too low to 31% too high, and four disputed or doubtful measurements were missed by factors of 2 to 9.", "known_errors": "Cells' barriers scatter by a median 21% of their mean. A missed chain leaves a barrier too high, and a missed site too low. Searched twice as hard from another seed, 11 barriers under 2.8 eV moved by a mean of 7% (37% at worst). Higher ones are usually too high: 11 moved by a mean of 12% (39% at worst), mostly downwards. The RPA, at r²SCAN's structures, differed from 113 full shells' barriers by a mean of 4%, and VASP's r²SCAN from 14 barriers by 1%. In cells four times as large, 9 barriers at charge +1 moved by a mean of 1.4%, and 3 other saddles weren't found again. Real films have rarer and deeper traps, and other defects, than a few small cells do.", "film_alone": {"atoms_in_a_cell": {"Si": 40, "O": 80}, "density_g_per_cm3": 2.57, "r²SCAN_permittivity_at_Γ_as_a_median_of_three_cells": {"static": 4.32, "optical": 2.33}, "gap_at_Γ_eV": {"r²SCAN": 6.37, "r²SCAN+rVV10": 6.26, "PBEsol": 5.62, "HSE06": 7.54, "DD-PBE0": 10.23}}, "definitions": "A cell's barrier is the highest top on the lowest chain of hops found that takes the guest from its lowest site to a site at least 10 Å away, and counts from the lowest site. The search, in r²SCAN, pulled the guest from the low sites in many directions, ran elastic bands between some of them, converged the saddles that mattered, and relaxed to both sides of each. The other methods were run only at the first site and r²SCAN's one or two highest tops, so they can miss their own highest. It's that atom's own barrier, with no field and no other defect. The charge is the whole cell's, and the barrier has no correction for its images. The film's strain energy is that of its atoms as they stand, with the guest taken away, over the untouched film. Its lasting change compares the last site with the first, each emptied and relaxed. Two of the film's atoms count as bonded up to 0.33 Å over their covalent radii's sum, unless both are Si, Ge, B or P and they share two or more N, O or C neighbours. A bond is listed as broken or made only if their distance also changes by over 0.5 Å, and a metal's contacts with metals, Si or Ge aren't listed.", "this_charge's_mean_energy_over_the_stablest_at_mid-gap_eV": {"r²SCAN": 0.2, "HSE06": 0.57}, "mean_barrier_eV": {"r²SCAN": 3.34, "r²SCAN+rVV10": 3.32, "PBEsol": 3.21, "HSE06": 3.34, "DD-PBE0": 3.59}, "methods_spread_percent_of_r²SCAN's": 11, "methods_agree_on_the_cells'_order": true, "rates": {"about": "log₁₀ of the rate a second of such a move, from each method's mean barrier, with an assumed prefactor of 10¹³ a second, no field, and the film and the charge unchanged. An error of 0.2 eV is 1.5 powers of ten at 400 °C.", "100 °C": {"r²SCAN": -32.1, "r²SCAN+rVV10": -31.8, "PBEsol": -30.4, "HSE06": -32.1, "DD-PBE0": -35.5, "r²SCAN's_slowest_and_fastest_cells": [-35.9, -28.4]}, "400 °C": {"r²SCAN": -12.0, "r²SCAN+rVV10": -11.9, "PBEsol": -11.0, "HSE06": -12.0, "DD-PBE0": -13.9, "r²SCAN's_slowest_and_fastest_cells": [-14.1, -10.0]}}, "by_cell": {"cell 1": {"search": "5 paths that a learned potential proposed, 659 pulls (276 of them drawing together atoms of the film that had lost a bond) and 16 bands met 307 sites and 57 converged saddles, in 24,722 force calls, of which the last 7,603 gained little or nothing.", "barrier_eV": {"r²SCAN": 3.62, "r²SCAN+rVV10": 3.62, "PBEsol": 3.35, "HSE06": 3.6, "DD-PBE0": 3.77}, "r²SCAN": {"lowest_site": {"film's_bonds_changed": {"broken": {"Si–O": 4}, "made": {"Si–Si": 1, "Si–O": 1}}, "neighbours_Å": "O 1.89, O 1.91, O 1.92, Si 2.61", "cell's_moment_μB": 1.0, "guest's_Hirshfeld_moment_μB": 0.8, "highest_filled_level": {"over_the_film's_valence_edge_eV": 3.27, "share_on_the_guest": 0.62}, "lowest_empty_level": {"over_the_film's_valence_edge_eV": 5.22, "share_on_the_guest": 0.58}, "film's_strain_energy_eV": 12.91, "atoms_within_3.6_Å_of_the_guest_xyz": "O -1.35 0.04 -1.31; O 1.66 -0.18 0.93; O -0.43 1.64 0.90; Si 1.94 0.30 -1.71; Si 2.43 0.99 1.71; O 1.65 1.86 -2.08; O 1.54 -2.71 -0.93; Si -1.66 0.86 -2.66; Si 0.09 2.42 2.22; O 1.35 1.57 2.76"}, "highest_top": {"distance_from_the_lowest_site_Å": 8.3, "film's_bonds_changed_since_then": {"broken": {"Si–Si": 1, "Si–O": 2}, "made": {"Si–O": 4}}, "neighbours_Å": "O 1.89, O 2.26, Si 2.40, Si 2.49, O 2.55, O 2.59", "guest's_Bader_charge_e": 1.61, "cell's_moment_μB": 1.0, "guest's_Hirshfeld_moment_μB": 0.85, "highest_filled_level": {"over_the_film's_valence_edge_eV": 3.21, "share_on_the_guest": 0.66}, "lowest_empty_level": {"over_the_film's_valence_edge_eV": 4.96, "share_on_the_guest": 0.53}, "film's_strain_energy_eV": 9.99, "atoms_within_3.6_Å_of_the_guest_xyz": "O 0.57 1.72 0.54; O -2.26 0.13 -0.06; Si -1.77 -0.22 1.60; Si 1.50 -1.65 -1.11; O 2.39 -0.17 -0.87; O 1.58 -1.89 0.78; Si 1.85 1.95 1.49; O -0.95 2.66 -1.28; O 1.99 0.57 2.33; O -2.25 -1.73 1.93; O 1.26 -1.54 -2.80"}, "hops": [{"top_eV": 3.39, "neighbours_at_the_top_Å": "O 1.93, O 2.03, O 2.06, O 2.07, Si 2.42, Si 2.53, O 2.74", "next_site_eV": 0.99, "neighbours_there_Å": "O 1.73, O 2.30, O 2.30, O 2.43, Si 2.53, Si 2.69", "guest_moves_Å": 4.8, "film's_largest_move_Å": 2.8, "lesser_sites_passed": 8}, {"top_eV": 3.21, "neighbours_at_the_top_Å": "O 2.20, O 2.22, Si 2.47, O 2.69", "next_site_eV": 0.76, "neighbours_there_Å": "O 1.92, O 1.93, O 1.97, Si 2.63, O 2.70", "guest_moves_Å": 3.1, "film's_largest_move_Å": 2.9, "lesser_sites_passed": 11}, {"top_eV": 3.04, "neighbours_at_the_top_Å": "O 1.88, O 1.89, Si 2.61, O 2.64", "next_site_eV": 0.84, "neighbours_there_Å": "O 1.91, O 1.94, O 1.98, Si 2.48, O 2.52", "guest_moves_Å": 3.1, "film's_largest_move_Å": 1.7, "lesser_sites_passed": 3}, {"top_eV": 3.44, "neighbours_at_the_top_Å": "O 1.94, O 1.94, O 1.97, O 2.55, Si 2.59", "next_site_eV": 0.43, "neighbours_there_Å": "O 1.85, O 1.91, Si 2.55, Si 2.64", "guest_moves_Å": 1.8, "film's_largest_move_Å": 2.0, "lesser_sites_passed": 2}, {"top_eV": 3.02, "top_is": "the highest point of a pull or a band, as no saddle converged", "neighbours_at_the_top_Å": "O 1.89, O 2.09, Si 2.56, Si 2.62, O 2.84, O 2.87", "next_site_eV": 0.82, "neighbours_there_Å": "O 1.91, O 1.91, O 2.34, Si 2.50, Si 2.53", "guest_moves_Å": 1.4, "film's_largest_move_Å": 1.1}, {"top_eV": 3.62, "neighbours_at_the_top_Å": "O 1.89, O 2.26, Si 2.40, Si 2.49, O 2.55, O 2.59", "next_site_eV": 2.53, "neighbours_there_Å": "O 1.88, O 2.23, Si 2.48, O 2.74", "guest_moves_Å": 4.0, "film's_largest_move_Å": 1.3, "lesser_sites_passed": 4}], "film's_bonds_changed_at_the_end": {"broken": {"Si–O": 2, "Si–Si": 1}, "made": {"Si–O": 4}}, "lasting_change_in_the_film_eV": -7.71}}, "cell 2": {"search": "7 paths that a learned potential proposed, 1098 pulls (421 of them drawing together atoms of the film that had lost a bond) and 16 bands met 329 sites and 80 converged saddles, in 31,974 force calls, of which the last 3,651 gained little or nothing.", "barrier_eV": {"r²SCAN": 3.07, "r²SCAN+rVV10": 3.02, "PBEsol": 3.06, "HSE06": 3.08, "DD-PBE0": 3.42}, "r²SCAN": {"lowest_site": {"film's_bonds_changed": {"broken": {"Si–O": 7}, "made": {"Si–Si": 2, "Si–O": 3}}, "neighbours_Å": "O 1.90, O 1.91, O 1.93, O 1.93, O 2.94", "cell's_moment_μB": 1.0, "guest's_Hirshfeld_moment_μB": 0.83, "highest_filled_level": {"over_the_film's_valence_edge_eV": 2.37, "share_on_the_guest": 0.68}, "lowest_empty_level": {"over_the_film's_valence_edge_eV": 4.79, "share_on_the_guest": 0.64}, "film's_strain_energy_eV": 17.54, "atoms_within_3.6_Å_of_the_guest_xyz": "O 1.09 1.28 -0.88; O -1.58 -0.90 0.60; O 0.16 -1.14 -1.55; O -0.26 1.30 1.41; O 0.72 -1.45 2.46; Si -0.89 -1.30 -2.76; O -1.70 0.11 -2.82; Si 2.36 2.21 -0.65; Si -0.87 1.49 2.89; Si -3.09 -1.39 0.82; Si 1.55 -2.68 1.71"}, "highest_top": {"distance_from_the_lowest_site_Å": 6.7, "film's_bonds_changed_since_then": {"broken": {"Si–Si": 1, "Si–O": 5}, "made": {"Si–O": 7}}, "neighbours_Å": "O 1.95, O 2.00, O 2.44, Si 2.46, O 2.58, O 2.61", "guest's_Bader_charge_e": 1.72, "cell's_moment_μB": 1.0, "guest's_Hirshfeld_moment_μB": 1.32, "highest_filled_level": {"over_the_film's_valence_edge_eV": 4.34, "share_on_the_guest": 0.65}, "lowest_empty_level": {"over_the_film's_valence_edge_eV": 5.49, "share_on_the_guest": 0.36}, "film's_strain_energy_eV": 10.58, "atoms_within_3.6_Å_of_the_guest_xyz": "O -0.37 0.89 1.70; O -0.31 -1.47 -1.32; O 1.39 0.21 -1.99; Si -2.10 1.06 -0.72; O -0.80 2.31 -0.82; O 1.80 -0.85 1.68; Si 0.72 -1.22 -2.52; O -0.01 -3.07 1.27; Si 0.35 1.73 2.82; O 2.69 -2.04 -0.30"}, "hops": [{"top_eV": 2.69, "top_is": "the highest point of a pull or a band, as no saddle converged", "neighbours_at_the_top_Å": "O 1.88, O 1.89, O 1.94, O 2.16, O 2.47", "next_site_eV": 0.7, "neighbours_there_Å": "O 1.87, O 1.90, O 1.92, O 1.95, O 2.45, Si 2.75", "guest_moves_Å": 0.8, "film's_largest_move_Å": 2.5, "lesser_sites_passed": 4}, {"top_eV": 2.46, "top_is": "the highest point of a pull or a band, as no saddle converged", "neighbours_at_the_top_Å": "O 1.85, O 1.87, O 1.89, O 1.89, Si 2.86", "next_site_eV": 0.18, "neighbours_there_Å": "O 1.90, O 1.92, O 1.95, Si 2.50, O 2.57", "guest_moves_Å": 1.7, "film's_largest_move_Å": 1.9, "lesser_sites_passed": 2}, {"top_eV": 2.78, "neighbours_at_the_top_Å": "O 1.90, O 1.91, O 2.18, Si 2.45, O 2.60", "next_site_eV": 0.26, "neighbours_there_Å": "O 1.88, O 1.90, O 1.93, Si 2.52, O 2.74", "guest_moves_Å": 2.5, "film's_largest_move_Å": 1.5, "lesser_sites_passed": 3}, {"top_eV": 2.96, "neighbours_at_the_top_Å": "O 1.81, O 2.23, O 2.37, O 2.49, Si 2.62, Si 2.98", "next_site_eV": 0.7, "neighbours_there_Å": "O 1.90, O 1.98, O 1.99, O 2.30, Si 2.58", "guest_moves_Å": 4.7, "film's_largest_move_Å": 1.8, "lesser_sites_passed": 8}, {"top_eV": 3.07, "neighbours_at_the_top_Å": "O 1.95, O 2.00, O 2.44, Si 2.46, O 2.58, O 2.61", "next_site_eV": 0.2, "neighbours_there_Å": "O 1.93, O 1.98, O 2.23, Si 2.55, Si 2.63", "guest_moves_Å": 2.9, "film's_largest_move_Å": 1.8, "lesser_sites_passed": 6}, {"top_eV": 2.47, "neighbours_at_the_top_Å": "O 1.92, O 2.37, Si 2.43, O 2.78, O 2.95", "next_site_eV": 1.74, "neighbours_there_Å": "O 1.92, O 2.00, O 2.30, Si 2.60, Si 2.66", "guest_moves_Å": 2.0, "film's_largest_move_Å": 1.6, "lesser_sites_passed": 1}], "film's_bonds_changed_at_the_end": {"broken": {"Si–Si": 2, "Si–O": 5}, "made": {"Si–O": 7}}, "lasting_change_in_the_film_eV": -14.49}}}, "run_times": ["further relaxations at one charge, in r²SCAN at the searches' cutoff, in our DFT code, 2 runs (121 atoms): 163 to 165 s each on one H100.", "a stretch of the search for hops, in r²SCAN at the searches' cutoff, in our DFT code, 6 runs (121 atoms): 553 to 4,221 s each on one H100.", "searches for saddles and their ends with a learned potential, and not DFT, 4 runs (121 atoms): 611 to 717 s each on one shared H100.", "saddles from proposed paths, in r²SCAN at the searches' cutoff, in our DFT code, 2 runs (121 atoms): 298 to 377 s each on one H100.", "single points in r²SCAN, with the search for lower states, in our DFT code, 8 runs (120 to 121 atoms): 51 to 1,235 s each on 8 vCPUs (AMD EPYC 9755).", "single points in r²SCAN, then r²SCAN+rVV10, then PBEsol, with the search for lower states, in our DFT code, 6 runs (121 atoms): 249 to 472 s each on 8 vCPUs (AMD EPYC 9755).", "single points in HSE06, then DD-PBE0, with the search for lower states, in our DFT code, 6 runs (121 atoms): 25 to 49 s each on one H100.", "relaxations of the film with the guest taken out, in r²SCAN at the searches' cutoff, in our DFT code, 2 runs (120 atoms): 357 to 369 s each on 4 vCPUs (AMD EPYC 9755)."]}